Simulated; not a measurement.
{"what": "Modifying a surface, as before an etch: added HCl, on bare tetragonal SrTiO₃(001), TiO₂-ended", "coverage": "18 HCl molecules in the cell, which is 14.9 per nm², or 9/2 for each (1×1) cell of the unreconstructed face (a tetragonal cell, with twice the cubic one's area)", "series": "The coverage changes, through 1, 3, 6, 9, 12 and 18 in the cell.", "method": "Plane-wave PAW DFT in our DFT code, with a smooth cutoff centred on 570 eV, a Γ-centred 2×2 mesh, a dipole correction, and Gaussian smearing of 0.02 eV, extrapolated to zero. Slabs and gases were relaxed in r²SCAN+rVV10. RPBE, rev-vdW-DF2 and HSE06 are single points on the r²SCAN+rVV10 structures and lattice, and of those only rev-vdW-DF2 has dispersion. The cell keeps the untreated lattice, so a modified layer can be strained. Energies have no zero-point, thermal or spin–orbit terms, and none is a barrier. Each slab's energy had a search for lower electronic states, spin-polarised ones included (a lighter one in HSE06). Each gas is the lowest of a few shapes, in each functional's own lowest spin, which needn't be the measured ground state.", "starting_surface": "Sr₁₆Ti₂₄O₆₄, over 121.1 Å². The slab was cut from the bulk crystal, with 5 planes, of which the lowest 2 are held. Its back is bare and relaxed. This slab is the plain cut of the crystal's low-temperature form, and leaves out any reconstruction of the real face.", "search": "Basin hopping with short anneals, on the learned potentials PET-MAD-XS and PET-MAD-S (1.6), which have no spin, tried 13,484 structures, with the added atoms on the surface, in its bonds and beneath it. From the lowest, 400 more were tried on another learned potential. The lowest structures at a neighbouring coverage (after a further search) and with other added elements were also tried here, first on a learned potential. The surface's own atoms could move, but none was added or lost. A structure didn't count if a molecule had come off (but for a hydride that hydrogen bonds hold), if two like added atoms had bonded, if one lay among the held atoms, or if it stood over 6 Å above the starting top. DFT calculated 20 of them and relaxed 15, with PET-MAD-S choosing the optimiser's steps. The lowest in this cell needn't be the real surface's form, nor one that it can reach.", "known_errors": "This surface's values haven't been checked against measurements. On elemental metals, r²SCAN+rVV10 overbound 14 measured adatoms by a mean 12% of their bonds (0.41 eV), and RPBE erred by 5%. Against nine measured enthalpies of reactions among main-group gases, the bare electronic energies were off by a mean 2% (0.16 eV) in r²SCAN+rVV10, 8% in RPBE, 5% in rev-vdW-DF2 and 2% in HSE06. Against four of tungsten's fluorides, which also lack spin–orbit coupling, r²SCAN+rVV10 overbound by a mean 7% (0.9 eV). Removal energies haven't been checked against measurements, and aren't etch rates. They can jump by several eV between coverages, with how well the hole heals. Of about 1,600 whose remaining atoms another calculation also reached, a fifth were over 10% lower with the rest in its lowest known form. RPBE's removal energies can be far below the others'. In one test each on Si, TiN and HfO₂, relaxing the slabs in RPBE at its own volume raised them by 1, 5 and 19% (up to 0.65 eV), which closed under a fifth of that difference. A second search, twice as hard and from another seed, ended over 0.05 eV a cell above or below the first in 3 of 78 plain overlayers, and in 33 of 76 rebuilt layers. Those 33 differed by a median 3% of the mean reaction energy (0.04 eV), and four by over 10%. On the same structures and one k-point, VASP differed from our DFT code by a mean 0.7% in both 173 reaction energies (0.01 eV) and 100 removal energies (0.03 eV). Lower structures can still have been missed. A rebuilt layer's shift of levels depends on the structure that its search ended in, which all the methods share. In 76 such layers a second search moved it by a mean 22% (0.24 eV) in r²SCAN+rVV10, and by up to 2 eV, with a change of sign. It moved 78 plain overlayers' shifts by a mean 4%, and seven of those by 0.05 to 0.5 eV.", "lowest_structure_in_r²SCAN+rVV10": "Back bonds broken in the cell: 56. Added atoms that lie beneath a neighbour, other than H on N, O or a halogen: 6. Atoms other than H, N, O, S and halogens that lie over 1.2 Å from the starting places that they best match: 4 Sr (up to 4.3 Å; 2 lifted by over 1.5 Å, and at most 3.7) and 8 Ti (up to 4.2 Å; 8 lifted by over 1.5 Å, and at most 4.1). With so many moved, another matching of the atoms could give far fewer broken and new bonds. Still whole: 0 of the 18 HCl. New bonds among the surface's own atoms: 4 Sr–O and 6 Ti–O. Formed, and still on the surface: 4 H₂O (4 bonded to an atom of the surface).", "reaction_energies_eV (negative is downhill)": [{"reaction": "HCl(g) → HCl(surface, split or whole)", "mean_from_the_starting_surface": {"r²SCAN+rVV10": -1.03, "RPBE": -0.65, "rev-vdW-DF2": -0.92, "HSE06": -0.87}, "methods_on_its_sign": "they agree", "mean_from_12_to_18_in_the_cell": {"r²SCAN+rVV10": -0.52, "RPBE": -0.38, "rev-vdW-DF2": -0.51, "HSE06": -0.44}}], "taking_off_an_atom": {"about": "The energy to take one atom of the surface into the gas, alone or with ligands from within 5 Å. PET-MAD-S ranked up to 12 unlike atoms that have enough within that reach, mostly with only their own and the nearest others, and DFT relaxed what the easiest of those left behind. That had no further search, so each value is an upper bound on its reaction's energy in this cell. A lone atom was taken from a modified site. Bonds and moves are net changes, since a like atom can drop into the hole. Only these products were tried.", "from_this_surface": [{"leaves_as": "SrCl₂(g)", "its_unpaired_electrons_in_r²SCAN+rVV10": 0, "energy_eV": {"r²SCAN+rVV10": 4.61, "RPBE": 2.01, "rev-vdW-DF2": 4.26, "HSE06": 3.1}, "methods_on_the_sign": "they agree", "bonds_cut": {"Sr–O": 4, "Ti–Cl": 3}, "net_bonds_gained_by_the_rest": {"Sr–O": -1, "Sr–Cl": 1}, "its_ligands": "It had 1 of its 2 ligands, and took 1 from other atoms.", "atoms_tried": 1, "largest_move_of_the_rest_Å": 1.72}, {"leaves_as": "TiCl₄(g)", "its_unpaired_electrons_in_r²SCAN+rVV10": 0, "energy_eV": {"r²SCAN+rVV10": 2.57, "RPBE": -0.37, "rev-vdW-DF2": 2.06, "HSE06": 1.07}, "methods_on_the_sign": "they disagree, though the two with dispersion agree", "bonds_cut": {"Ti–O": 3, "Ti–Cl": 3, "Sr–Cl": 1}, "net_bonds_gained_by_the_rest": {"Sr–O": 1, "Sr–Cl": 2}, "its_ligands": "It had 2 of its 4 ligands, and took 2 from other atoms.", "atoms_tried": 4, "largest_move_of_the_rest_Å": 5.58}, {"leaves_as": "H₂O(g)", "its_unpaired_electrons_in_r²SCAN+rVV10": 0, "energy_eV": {"r²SCAN+rVV10": 0.98, "RPBE": 0.12, "rev-vdW-DF2": 0.79, "HSE06": 0.61}, "methods_on_the_sign": "they agree", "bonds_cut": {"Ti–O": 1}, "its_ligands": "It had 2 of its 2 ligands already.", "atoms_tried": 7, "largest_move_of_the_rest_Å": 1.28}]}, "the_modified_layer": {"about": "All in r²SCAN+rVV10, as means over each group. For the surface's own atoms, two numbers are the values before and after the modification. Bonds are judged by distance. A back bond joins two of the starting surface's atoms, other than H and terminal groups, and counts as broken once it's 25% longer or another atom has gone into it. ICOHP (more negative for a stronger covalent bond, and not a bond energy) and the bond order ICOBI come from our DFT code's own, still provisional projection, and compare only between bonds of the same elements. Bader's charges are left out where their basins are in doubt. Löwdin's depend on the projection, and show only trends. An H on an anion can lie near enough to Sr to count as bonded to it, here and in the removals, which is only a contact.", "added_atoms": [{"atoms": "8 Cl, bonded to 1 Ti", "height_over_those_Å": 1.92, "Bader_charge_e": -0.62, "Löwdin_charge_e": -0.38, "Cl–Ti": {"length_Å": 2.355, "range_Å": [2.28, 2.43], "ICOHP_eV": -3.53, "ICOBI": 0.68}}, {"atoms": "4 Cl, bonded to 3 Sr and 1 Ti, with at least one of those over 0.6 Å above it", "height_over_those_Å": 0.75, "Bader_charge_e": -0.76, "Löwdin_charge_e": -0.57, "Cl–Ti": {"length_Å": 2.554, "ICOHP_eV": -2.19, "ICOBI": 0.34}, "Cl–Sr": {"length_Å": 2.994, "range_Å": [2.9, 3.2], "ICOHP_eV": -0.77, "ICOBI": 0.09}}, {"atoms": "2 Cl, bonded to 1 Sr and 2 Ti", "height_over_those_Å": 0.91, "Bader_charge_e": -0.7, "Löwdin_charge_e": -0.45, "Cl–Ti": {"length_Å": 2.599, "range_Å": [2.44, 2.76], "ICOHP_eV": -2.07, "ICOBI": 0.35}, "Cl–Sr": {"length_Å": 3.192, "ICOHP_eV": -0.57, "ICOBI": 0.07}}, {"atoms": "2 Cl, bonded to 2 Sr", "height_over_those_Å": 1.93, "Bader_charge_e": -0.78, "Löwdin_charge_e": -0.65, "Cl–Sr": {"length_Å": 2.856, "ICOHP_eV": -1.1, "ICOBI": 0.15}}, {"atoms": "2 Cl, bonded to 1 Ti, with at least one of those over 0.6 Å above it", "height_over_those_Å": -1.66, "Bader_charge_e": -0.72, "Löwdin_charge_e": -0.49, "Cl–Ti": {"length_Å": 2.529, "ICOHP_eV": -2.42, "ICOBI": 0.42}}, {"atoms": "18 H, bonded to 1 O", "height_over_those_Å": 0.31, "Bader_charge_e": 0.61, "Löwdin_charge_e": 0.38, "H–O": {"length_Å": 0.984, "range_Å": [0.97, 1.02], "ICOHP_eV": -9.03, "ICOBI": 0.72}}], "lowest_and_highest_added_atom_over_the_starting_top_Å": [-1.4, 5.82], "mean_distance_to_the_nearest_like_added_atom_Å": {"H": 2.46, "Cl": 3.43}, "the_surface's_atoms": [{"atoms": "4 O, bonded to 1 H of the added atoms", "rise_Å": 0.07, "Bader_charge_e": [-1.28, -1.33], "change_of_Löwdin_charge_e": -0.06, "back_bonds_an_atom": {"before": 4.0, "kept": 3.0, "broken": 1.0, "new": {"Sr": 1.0}}, "kept_back_bonds": {"to": "Sr, Ti", "length_Å": [2.464, 2.434], "ICOHP_eV": [-1.79, -1.68], "ICOBI": [0.232, 0.225]}}, {"atoms": "6 lifted O, bonded to 1 H of the added atoms", "rise_Å": 2.89, "Bader_charge_e": [-1.26, -1.27], "change_of_Löwdin_charge_e": 0.07, "back_bonds_an_atom": {"before": 4.0, "kept": 1.7, "broken": 2.3, "new": {"Ti": 0.3, "Sr": 0.7}}, "kept_back_bonds": {"to": "Sr, Ti", "length_Å": [2.064, 2.14], "ICOHP_eV": [-4.24, -2.99], "ICOBI": [0.686, 0.441]}}, {"atoms": "4 lifted O, bonded to 2 H of the added atoms", "rise_Å": 5.31, "Bader_charge_e": [-1.27, -1.25], "change_of_Löwdin_charge_e": 0.2, "back_bonds_an_atom": {"before": 4.0, "kept": 1.5, "broken": 2.5}, "kept_back_bonds": {"to": "Sr, Ti", "length_Å": [2.198, 2.283], "ICOHP_eV": [-3.21, -2.12], "ICOBI": [0.493, 0.288]}}, {"atoms": "2 lifted Sr, bonded to 1 Cl of the added atoms", "rise_Å": 3.67, "Bader_charge_e": [1.62, 1.71], "change_of_Löwdin_charge_e": -0.02, "back_bonds_an_atom": {"before": 8.0, "kept": 3.0, "broken": 5.0, "new": {"O": 1.0}}, "kept_back_bonds": {"to": "O", "length_Å": [2.681, 2.642], "ICOHP_eV": [-0.58, -0.76], "ICOBI": [0.063, 0.091]}}, {"atoms": "2 Sr, bonded to 2 Cl of the added atoms", "rise_Å": -0.09, "Bader_charge_e": [1.62, 1.63], "change_of_Löwdin_charge_e": -0.03, "back_bonds_an_atom": {"before": 8.0, "kept": 5.0, "broken": 3.0, "new": {"O": 1.0}}, "kept_back_bonds": {"to": "O", "length_Å": [2.718, 2.661], "ICOHP_eV": [-0.54, -0.71], "ICOBI": [0.059, 0.083]}}, {"atoms": "4 Sr, bonded to 3 Cl of the added atoms", "rise_Å": 0.49, "Bader_charge_e": [1.62, 1.64], "change_of_Löwdin_charge_e": -0.04, "back_bonds_an_atom": {"before": 8.0, "kept": 2.5, "broken": 5.5, "new": {"O": 2.5}}, "kept_back_bonds": {"to": "O", "length_Å": [2.714, 2.649], "ICOHP_eV": [-0.54, -0.69], "ICOBI": [0.06, 0.083]}}, {"atoms": "4 Ti, bonded to 1 Cl of the added atoms", "rise_Å": -0.05, "Bader_charge_e": [2.34, 2.29], "change_of_Löwdin_charge_e": -0.02, "back_bonds_an_atom": {"before": 6.0, "kept": 5.0, "broken": 1.0}, "kept_back_bonds": {"to": "O", "length_Å": [1.955, 1.94], "ICOHP_eV": [-4.6, -4.81], "ICOBI": [0.669, 0.731]}}, {"atoms": "2 lifted Ti, bonded to 1 Cl of the added atoms", "rise_Å": 1.81, "Bader_charge_e": [2.29, 2.32], "change_of_Löwdin_charge_e": 0.04, "back_bonds_an_atom": {"before": 5.0, "kept": 3.0, "broken": 2.0, "new": {"O": 2.0}}, "kept_back_bonds": {"to": "O", "length_Å": [1.978, 2.013], "ICOHP_eV": [-4.34, -3.69], "ICOBI": [0.677, 0.533]}}, {"atoms": "6 lifted Ti, bonded to 2 Cl of the added atoms", "rise_Å": 3.43, "Bader_charge_e": [2.29, 2.25], "change_of_Löwdin_charge_e": -0.04, "back_bonds_an_atom": {"before": 5.0, "kept": 3.3, "broken": 1.7, "new": {"O": 0.3}}, "kept_back_bonds": {"to": "O", "length_Å": [1.929, 1.943], "ICOHP_eV": [-4.84, -4.63], "ICOBI": [0.777, 0.743]}}], "broken_back_bonds_in_the_cell": 56}, "levels_eV": {"about": "The edges are the highest filled and lowest empty levels on the mesh, from the vacuum over the top face. The whole slab's are often states of its untreated back, so the upper half's take only levels with a third or more of their weight above about the starting slab's middle, and can jump by 1 eV or more as a level crosses that share. They are a thin slab's, which may be surface states, and aren't the bulk's ionisation energy or electron affinity.", "edges": {"r²SCAN+rVV10": {"before": {"whole_slab": [-5.5, -3.78], "upper_half": [-5.5, -3.78]}, "after": {"whole_slab": [-7.96, -6.11], "upper_half": [-8.11, -5.67]}}, "HSE06": {"before": {"whole_slab": [-6.16, -3.3], "upper_half": [-6.16, -3.3]}, "after": {"whole_slab": [-8.7, -5.7], "upper_half": [-8.72, -5.29]}}}, "rise_of_the_vacuum_level_over_the_held_atoms'_potential": {"r²SCAN+rVV10": 2.45, "RPBE": 2.48, "rev-vdW-DF2": 2.26, "HSE06": 2.54}}, "other_structures": {"others_that_r²SCAN+rVV10_relaxed_to_within_0.01_to_0.2_eV_a_cell": 6}, "structure": {"about": "Relaxed in r²SCAN+rVV10, in Cartesian Å, and without its 40 deepest atoms.", "cell": [[11.005, 0.0, 0.0], [0.0, 11.005, 0.0], [0.0, 0.0, 27.0]], "added": ["Cl 6.90 7.00 15.61", "Cl 1.41 1.50 15.61", "Cl 4.58 0.31 15.36", "Cl 10.08 5.81 15.36", "Cl 7.30 2.15 15.33", "Cl 1.81 7.65 15.33", "H 0.92 3.93 15.16", "H 6.43 9.43 15.16", "Cl 9.83 10.20 14.54", "Cl 4.33 4.70 14.54", "H 2.35 4.23 14.53", "H 7.86 9.73 14.53", "H 7.50 4.13 14.45", "H 2.00 9.63 14.45", "H 8.74 5.05 14.22", "H 3.24 10.55 14.22", "H 10.74 8.67 13.68", "H 5.24 3.17 13.68", "Cl 10.26 2.40 13.32", "Cl 4.76 7.90 13.32", "H 5.30 10.59 11.71", "H 10.81 5.09 11.71", "H 10.04 1.62 10.50", "H 4.54 7.12 10.50", "Cl 0.42 3.47 10.37", "Cl 5.93 8.98 10.37", "Cl 8.69 6.09 9.85", "Cl 3.18 0.58 9.85", "H 10.42 5.45 8.51", "H 4.92 10.96 8.51", "H 8.20 7.66 8.49", "H 2.70 2.16 8.49", "Cl 10.90 10.95 8.41", "Cl 5.40 5.45 8.41", "Cl 8.23 2.74 8.39", "Cl 2.72 8.24 8.39"], "others": ["O 1.39 4.43 14.48", "O 6.89 9.93 14.47", "O 7.87 4.75 13.78", "O 2.37 10.26 13.78", "Ti 6.31 0.75 13.77", "Ti 0.80 6.26 13.77", "Ti 1.30 1.07 13.37", "Ti 6.80 6.57 13.37", "O 0.10 8.04 13.01", "O 5.60 2.53 13.01", "O 7.73 0.61 12.72", "O 2.23 6.11 12.72", "O 8.13 7.29 12.60", "O 2.63 1.79 12.60", "O 5.00 0.29 12.32", "O 10.50 5.79 12.32", "Ti 9.57 10.96 12.24", "Ti 4.06 5.46 12.24", "O 0.40 10.97 12.13", "O 5.91 5.47 12.13", "Sr 7.68 3.22 11.63", "Sr 2.18 8.72 11.62", "Ti 9.87 7.59 11.51", "Ti 4.37 2.08 11.51", "O 9.22 9.44 11.36", "O 3.72 3.93 11.35", "O 9.21 1.19 10.76", "O 3.70 6.69 10.76", "O 0.15 7.77 10.33", "O 5.65 2.27 10.33", "Sr 7.96 10.67 9.24", "Sr 2.46 5.17 9.24", "O 2.73 2.95 7.92", "O 8.23 8.46 7.92", "O 0.20 5.49 7.92", "O 5.70 11.00 7.92", "Sr 10.88 8.08 7.86", "Sr 5.38 2.58 7.86", "Sr 0.06 2.78 7.65", "Sr 5.56 8.28 7.65", "O 4.16 9.63 5.90", "O 9.66 4.13 5.90", "Ti 11.00 5.40 5.89", "Ti 5.49 10.90 5.89", "Ti 8.25 8.15 5.89", "Ti 2.75 2.65 5.89", "O 9.64 6.93 5.89", "O 4.14 1.43 5.89", "O 1.34 1.44 5.89", "O 6.84 6.94 5.89", "O 4.14 6.95 5.88", "O 9.64 1.44 5.88", "O 1.35 9.64 5.87", "O 6.85 4.14 5.87", "O 4.16 4.14 5.86", "O 9.66 9.64 5.86", "O 6.85 1.46 5.86", "O 1.35 6.96 5.86", "Ti 5.50 5.37 5.85", "Ti 11.00 10.87 5.85", "Ti 2.74 8.15 5.84", "Ti 8.24 2.65 5.84", "O 1.36 4.15 5.82", "O 6.86 9.65 5.82"]}, "run_times": ["r²SCAN+rVV10 relaxation of the starting surface in our DFT code, with other functionals' single points (104 atoms): 1,175 s on 16 vCPUs (Intel Xeon).", "r²SCAN+rVV10 relaxations of a gas in our DFT code, with other functionals' single points, 4 runs (2 to 5 atoms): 163 to 800 s each on 8 vCPUs (AMD EPYC).", "relaxations with the treatment undone, on the learned potential PET-MAD-S (1.6): 36 s on 16 vCPUs (AMD EPYC 9755).", "HSE06 single points in our DFT code, from r²SCAN+rVV10's states, 2 runs (104 to 140 atoms): 51 to 156 s each on one H100.", "basin hopping on the learned potentials PET-MAD-XS and PET-MAD-S (1.6), 3 runs (140 atoms): 584 to 4,429 s each on 16 vCPUs (AMD EPYC, Intel Xeon).", "random changes to structures, with no calculation, 2 runs: 8 to 10 s each on 4 vCPUs (AMD EPYC).", "relaxations with a learned potential, and not DFT, 3 runs (140 atoms): 3 to 32 s each on one shared H100.", "r²SCAN+rVV10 relaxations of a coverage's candidates in our DFT code, with other functionals' single points (140 atoms): 3,124 s on 16 vCPUs (AMD EPYC).", "r²SCAN+rVV10 relaxations of the surfaces that products leave behind, in our DFT code, with other functionals' single points (135 atoms): 4,864 s on 16 vCPUs (AMD EPYC 9755)."]}